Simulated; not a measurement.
{"formula": "Zr3NbSe8", "space_group": "R-3m", "property": "magnetic ground state among collinear orders", "method": {"name": "r²SCAN+rVV10", "program": "dft", "known_error": "On metals with no moment on V to Ni or in an f shell in our tests, it told rightly whether a magnet has a net moment or is an antiferromagnet in 4 of 7, gave moments to 7 of 18 that have no magnetic order, and made weak magnets' moments several times too large. Its competing phases and elements may have used any of our builds. Put on one zero, their energies agreed within 0.13 meV per atom in nine of ten, but about one magnetic run in fifty ended in another state."}, "notes": ["The moments are spins alone, and a site's is that within a sphere whose radius is about 0.4 of its atom's shortest bond."], "caution": "Some of these results are doubtful; see the notes after them.", "values": {"magnetic_order": "antiferromagnetic", "kind_of_order_is_decided_in_this_method": true, "net_moment_μB_per_formula_unit": 0.0, "site_moments_μB": {"Zr": [0.04, -0.04], "Nb": [0.44, -0.44]}, "list_of_orders": [{"order": "the ground state's order (spins opposed in all of the Nb–Nb pairs at 7.66 Å)", "energy_meV_per_magnetic_atom": -4.5}, {"order": "parallel spins (0.3 μB on Nb)", "energy_meV_per_magnetic_atom": 0}, {"order": "no moments", "energy_meV_per_magnetic_atom": 2.4}]}, "structure": {"cell": {"a": 7.438, "c": 19.026}, "sites": [["Zr", "9d", 0.5, 0, 0.5], ["Nb", "3b", 0, 0, 0.5], ["Se", "6c", 0, 0, 0.2508], ["Se", "18h", 0.1627, 0.8373, 0.5832]], "relaxed_in": "r²SCAN+rVV10", "starting_structure": "a calculated one from the Alexandria database"}, "ground_state": {"method": "r²SCAN+rVV10", "program": "dft", "energy_above_hull_meV_per_atom": 51}, "notes_on_the_results": {"notes": ["By their coarse meshes of k-points, the list's energies can be several meV off.", "The crystal's relaxation began in space group C2/m with 12 atoms in the primitive cell, and ended within 0.03 Å of the higher symmetry of space group R-3m.", "Spins are parallel out to 7.44 Å, and opposed in all of the Nb–Nb pairs at 7.66 Å and in all at 10.68 Å. The spins form alternating (001) layers, 6.3 Å apart. DFT often gives a metal weak moments that the real one lacks, so this one's may not be real.", "This is the lowest state found from nine collinear starts. The list's distances and energies, per Nb, are from rougher runs with fewer k-points, on the structure relaxed from parallel spins. With the two compared states relaxed and with the full k-points, this state lies 6.4 meV per Nb below parallel spins."]}}